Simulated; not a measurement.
{"formula": "CoGeON", "space_group": "P4/mmm", "property": "magnetic moments under pressure", "method": {"name": "r²SCAN, from cells of slightly less and more volume with the shape and atoms relaxed, at 0 K", "program": "dft", "known_error": "In our tests of r²SCAN on three strongly magnetic metals, the net moment's fall with pressure was within 12% of the measured one in two of them, but three times too small in YFe₂, and in 29 crystals whose d ln m/d ln V was 1 or more, another meta-GGA found no magnetic order in half, and typically differed by a factor of two in the rest."}, "notes": ["The remaining notes are on the crystal's structure and ground state.", "r²SCAN can give a metal moments that are too large, or that the real one lacks, and can choose the wrong order."], "caution": "Some of these results are doubtful; see the notes after them.", "structure": {"cell": {"a": 2.995, "c": 4.375}, "sites": [["Co", "1a", 0, 0, 0], ["Ge", "1d", 0.5, 0.5, 0.5], ["O", "1c", 0.5, 0.5, 0], ["N", "1b", 0, 0, 0.5]], "relaxed_in": "r²SCAN", "starting_structure": "a calculated one from the Open Quantum Materials Database"}, "values": {"log_moment_slope_with_log_volume": 0.43, "hydrostatic_bulk_modulus_GPa": 175}, "ground_state": {"method": "r²SCAN", "program": "dft", "energy_above_hull_meV_per_atom": 530, "magnetic_order": "antiferromagnetic"}, "notes_on_the_results": {"notes": ["With 2% less and more volume (steps of 0.02 in ln V), and the shape and atoms relaxed, in the same magnetic order, the pressure changes by +3.70 and −3.30 GPa, which is a bulk modulus of 175 GPa. Each 1% of volume changes a by 0.28% and c by 0.45%.", "The integral of the spin density's size, which is 0.64 μB per atom, changes by −0.82% when squeezed and by +0.88% when stretched, so d ln m/d ln V is 0.43.", "A small strain leads to a lower energy, so the structure may be unstable, and these results are for it with its symmetry kept.", "The remaining notes are on the crystal's structure and ground state.", "In its magnetic order, a distortion strains the crystal by up to 0.3% and shifts atoms by up to 0.09 Å, which is averaged out in the structure that is given."]}, "run_times": {"this_property": ["r²SCAN relaxation in a fixed cell, 8 runs (16 atoms, 576 k-points, spin-polarised): from 18 s (2 steps) to 37 s (3 steps) on 16 vCPUs (AMD EPYC), summing to 3.4 min."]}}